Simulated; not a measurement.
{"formula": "MoNi9Ge2", "space_group": "P4/mmm", "property": "Bader charges", "method": {"name": "r²SCAN, with Bader's analysis of the density", "program": "our DFT code", "known_error": "In our tests on over 100 crystals, our DFT code's and VASP's mean charges of an element differed by 0.01 e in the median, and by about 0.3 e at most, in perchlorates, where our DFT code's match a calculation with all the electrons."}, "notes": ["Sites are numbered by element in the order of the structure's list, and are given only where an element's atoms differ by 0.05 e or more.", "A Bader charge is not an oxidation state: in a salt it's usually smaller, and in an alloy it also counts how the atoms share the space.", "Our own script averages the atoms' charges, and gives any maximum of the density on a bond between two like atoms of a non-metal or metalloid to those atoms.", "Electrons between the atoms, as in an electride, count as an atom's unless the density has a maximum there."], "values": {"mean_charges_e": {"Mo": 0.78, "Ni": -0.12, "Ge": 0.16}, "charges_of_unlike_sites_e": {"Ni1": -0.23, "Ni2": -0.07, "Ni3": -0.07, "Ni4": -0.15}, "mean_basin_volumes_Å3": {"Mo": 12.7, "Ni": 10.8, "Ge": 12.7}}, "structure": {"cell": {"a": 3.554, "c": 10.677}, "sites": [["Mo", "1a", 0, 0, 0], ["Ni", "1c", 0.5, 0.5, 0], ["Ni", "2e", 0, 0.5, 0.5], ["Ni", "2h", 0.5, 0.5, 0.3336], ["Ni", "4i", 0, 0.5, 0.1676], ["Ge", "2g", 0, 0, 0.3386]], "relaxed_in": "r²SCAN", "starting_structure": "a calculated one from the Alexandria database"}, "ground_state": {"method": "r²SCAN", "program": "our DFT code", "energy_above_hull_meV_per_atom": 40, "magnetic_order": "none"}, "run_times": {"this_property": ["Our DFT code, r²SCAN single point with Bader charges (12 atoms, 726 k-points): 65 s on 4 vCPUs (Intel Xeon)."]}}